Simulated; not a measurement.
{"formula": "LiLa2TaO6", "space_group": "P2_1/c", "property": "electronic permittivity and Born charges", "method": {"name": "HSE06 perturbation theory, with the ions held, on the structure from r²SCAN", "program": "dft", "known_error": "In our tests of HSE06 on 19 crystals without moments, the electronic permittivity was typically 2% from the measured one, and at worst 35% too low."}, "notes": ["The indices and the reflectance, at normal incidence, hold well below the gap and above the vibrations, and the polarisability is by Clausius and Mossotti's relation. A single permittivity is a mean over directions, and the single index and the reflectance follow from the mean electronic permittivity. The principal indices are listed lowest first, and the birefringence is their spread.", "Tensors have x along a and y in the plane of a and b, and a Born tensor is that of the atom at its site's listed position, with a row for each direction of the field. An element's sites are numbered in the structure's order.", "The structure's stability wasn't tested in HSE06.", "The values leave out spin–orbit coupling.", "The remaining notes are on the crystal's structure and ground state.", "In a wide-gap oxide of Ti, V, Nb, Ta, Mo or W, the gap in r²SCAN is typically 0 to 15% below the measured edge of absorption, by our tests."], "values": {"electronic_permittivity": 4.16, "refractive_index": 2.04, "principal_refractive_indices": [2.019, 2.039, 2.059], "birefringence": 0.04, "reflectance_below_the_gap": 0.117, "electronic_polarisability_Å3_per_formula_unit": 15.8, "electronic_permittivity_tensor": [[4.22, 0, 0.05], [0, 4.16, 0], [0.05, 0, 4.1]], "born_charges_e": [{"site": "Li", "mean": 1.32, "tensor": [[1.3, 0.07, -0.08], [-0.03, 1.34, 0.04], [0.06, 0.04, 1.32]]}, {"site": "La", "mean": 4.16, "tensor": [[4.33, 0.31, 0.24], [0.14, 4.17, 0.04], [-0.15, 0.32, 3.98]]}, {"site": "Ta", "mean": 5.83, "tensor": [[5.94, -0.08, -0.4], [0.68, 5.73, -0.3], [0.68, 0.09, 5.81]]}, {"site": "O1", "mean": -2.55, "tensor": [[-3.1, 0.29, -0.3], [0.26, -2.25, 0.22], [-0.4, 0.1, -2.29]]}, {"site": "O2", "mean": -2.59, "tensor": [[-2.24, -0.33, -0.34], [-0.38, -3.26, -0.57], [-0.4, -0.58, -2.29]]}, {"site": "O3", "mean": -2.59, "tensor": [[-2.61, 0.32, 0.64], [0.27, -2.19, 0.29], [0.59, 0.31, -2.97]]}]}, "structure": {"cell": {"a": 5.625, "b": 5.774, "c": 9.723, "beta": 125.03}, "sites": [["Li", "2a", 0, 0, 0], ["La", "4e", 0.2378, 0.0498, 0.7481], ["Ta", "2d", 0.5, 0, 0.5], ["O", "4e", 0.1684, 0.1905, 0.454], ["O", "4e", 0.26, 0.7163, 0.4478], ["O", "4e", 0.354, 0.0313, 0.2602]], "relaxed_in": "r²SCAN", "starting_structure": "a calculated one from the Open Quantum Materials Database"}, "ground_state": {"method": "r²SCAN", "program": "dft", "energy_above_hull_meV_per_atom": 3, "magnetic_order": "none"}, "run_times": {"this_property": ["HSE06 single point (20 atoms, 12 k-points): 13 s on 16 vCPUs (AMD EPYC).", "HSE06 DFPT permittivity and Born charges with their ground state (20 atoms, 12 k-points, further k-points of its own for the field's response): 57 s on 16 vCPUs (AMD EPYC).", "Together these used 19 vCPU-minutes."]}}